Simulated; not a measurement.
{"formula": "K3Fe(CN)6", "space_group": "P2_1/c", "property": "refractive index and optical absorption", "method": {"name": "r²SCAN by independent particles, moved to HSE06's gap, without excitons, local fields, phonons or spin–orbit coupling", "program": "dft", "known_error": "We have no test on magnets, and in our tests on 54 other crystals with direct gaps over 1.2 eV, it missed the refractive index measured below the gap by 3% on average."}, "notes": ["HSE06 can open a false gap in a magnetic chalcogenide, pnictide or intermetallic compound of V, Cr, Fe, Co or Ni that is really a metal, or make a real gap far too wide: in one of our tests three times the measured one.", "The onsets share the error of HSE06's gap. In our tests on 44 magnetic insulators of 3d metals, HSE06 missed the measured gap, mostly an edge of absorption, by 0.7 eV on average, and was usually too wide.", "Coordinates of k are in the reciprocal axes of the conventional cell.", "The remaining notes are on the crystal's structure and ground state.", "r²SCAN can choose the wrong magnetic order, or give one to a crystal that really has none."], "caution": "Some of these results are doubtful; see the notes after them.", "structure": {"cell": {"a": 7.063, "b": 10.373, "c": 8.297, "beta": 106.69}, "sites": [["K", "2a", 0, 0, 0], ["K", "4e", 0.4982, 0.2307, 0.8791], ["Fe", "2c", 0, 0, 0.5], ["C", "4e", 0.1209, 0.1665, 0.5342], ["C", "4e", 0.1875, 0.5511, 0.2065], ["C", "4e", 0.185, 0.5578, 0.8858], ["N", "4e", 0.2006, 0.234, 0.0561], ["N", "4e", 0.2984, 0.5814, 0.3341], ["N", "4e", 0.2956, 0.5921, 0.8141]], "relaxed_in": "r²SCAN", "starting_structure": "a measured one from the Crystallography Open Database"}, "values": {"refractive_index_at_long_wavelengths": 1.6, "electronic_permittivity": 2.57, "refractive_index_at_589_nm": 1.63, "refractive_index_at_589_nm_by_polarisation": {"along b": 1.62, "at 32° from c": 1.63, "at 49° from a": 1.63}, "birefringence_at_long_wavelengths": 0.014, "birefringence_at_589_nm": 0.013, "abbe_number": 38, "onset_of_direct_absorption_at_1_per_μm_eV": 3.21, "onset_above_band_gap_eV": 0.09, "onset_of_direct_absorption_at_10_per_μm_eV": 4.77, "direct_absorption_at_589_nm_per_μm": 0, "efficiency_of_an_ideal_solar_cell_0.5_μm_thick_by_direct_absorption_percent": 0.7}, "measured": ["Measured: refractive index 1.569 (monoclinic).", "Measured: refractive index 1.5689 (monoclinic, anisotropic crystal)."], "ground_state": {"method": "r²SCAN", "program": "dft", "energy_above_hull_meV_per_atom": 118, "magnetic_order": "ferromagnetic", "kind_of_order_is_decided_in_this_method": false}, "notes_on_the_results": {"notes": ["Every transition is moved up by 2.19 eV, which makes the least direct gap 3.12 eV, as in HSE06. That is also its band gap.", "The transition across r²SCAN's least direct gap, at the zone-boundary point k = (0.5, 0, 0), is forbidden or nearly so: its Kane energy 2|p|²/m is under 0.01 eV. No transition at that point up to 3.0 eV higher has a mean Kane energy of 1 eV.", "Some polarisation reaches 1 per μm at 3.19 eV, but from 3.31 to 4.70 eV none does, and only at 4.80 eV do they all. The first polarisation lies along c and the last at 31° from a, 78° apart. In between, the strongest absorption falls back to 0.00 per μm, at 3.50 eV.", "Up to 10 eV, the mean ε₂, smoothed, has 5 peaks, of which the lowest in energy and the most prominent are 0.72 at 4.8 eV, 1.2 at 5.7 eV, 3.9 at 8.3 eV and 3.2 at 9.5 eV.", "Sunlight (AM1.5G) offers 1.3 mA/cm² above the band gap of 3.12 eV, of which a film 500 nm thick on a mirror, with no reflection at its front, absorbs 0.3. With only the radiative loss of a perfect absorber with that gap, a film's efficiency would be 0.7%. That is as uncertain as the absorption near the edge.", "The shift exceeds the gap that it corrects, so the strength of the absorption near the edge is uncertain. Where that absorption is strong, the index is uncertain too, even at long wavelengths. In a magnet one shift for all transitions is crude, and those within an ion's own shell, which colour many such crystals, are missing.", "A weaker band lies below the main absorption, and the onset at 1 per μm may be either's.", "The remaining notes are on the crystal's structure and ground state.", "The magnetic order is undecided, since the lowest states are too close to rank with confidence.", "Without a U, the gap in r²SCAN of a compound with moments on an open d shell can be several times too narrow."]}, "run_times": {"this_property": ["HSE06 single point with band energies (32 atoms, 12 k-points, bands at 7 k-points, spin-polarised): 3.2 min on 16 vCPUs (AMD EPYC).", "r²SCAN single point with independent-particle optics, 2 runs (32 atoms, 72 k-points, spin-polarised): 9.3 min (1 k-point for the optics, 54 empty bands) and 46 min (125 empty bands) on 16 vCPUs (AMD EPYC).", "Together these used 16 vCPU-hours."]}}